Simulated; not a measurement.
{"formula": "Co5Ga", "space_group": "C2/m", "property": "plasma frequency and Fermi velocity", "method": {"name": "r²SCAN", "program": "The DFT code and BoltzTraP2 26.3.1", "known_error": "In our tests on 28 metals, its plasma frequencies missed the measured ones by 13% in the median and were mostly too high, most of all in the magnets Fe and FeSn, at 1.7 and 2.6 times the measured."}, "notes": ["BoltzTraP2 interpolated the bands from 2114 irreducible k-points. The sums over the Fermi surface are at 300 K, without spin–orbit coupling. The plasma frequency is Drude's, unscreened. All electrons are taken to have one mean free path λ, which isn't calculated. Correlations that make electrons heavier are left out.", "These are the figures of the magnetic order that is given, and can change much with that order.", "The remaining notes are on the crystal's structure and ground state.", "r²SCAN puts the magnetic metals Cr, Fe and Co too low in energy beside many of their compounds, so one that has been made can seem unstable, most of all where that element is among its competing phases.", "r²SCAN can give a metal moments that are too large, or that the real one lacks, and can choose the wrong order."], "values": {"plasma_frequency_eV": 5.7, "rms_fermi_velocity_1e5_m_per_s": 4.42, "resistivity_times_mean_free_path_1e-16_ohm_m2": 9.74, "lowest_plasma_frequency_eV": 5.22, "highest_plasma_frequency_eV": 6.13, "resistivity_times_mean_free_path_along_best_axis_1e-16_ohm_m2": 8.14, "resistivity_times_mean_free_path_along_worst_axis_1e-16_ohm_m2": 11.3, "spin_polarisation_of_current_percent": 76}, "structure": {"cell": {"a": 4.374, "b": 7.557, "c": 4.357, "beta": 109.63}, "sites": [["Co", "2a", 0, 0, 0], ["Co", "4g", 0, 0.3301, 0], ["Co", "4h", 0, 0.1665, 0.5], ["Ga", "2d", 0, 0.5, 0.5]], "relaxed_in": "r²SCAN", "starting_structure": "a calculated one from the Alexandria database"}, "ground_state": {"method": "r²SCAN", "program": "dft", "energy_above_hull_meV_per_atom": 49, "magnetic_order": "ferromagnetic"}, "notes_on_the_results": {"notes": ["The plasma frequency is 6.13 eV at 3° from [10−1], 5.70 along b and 5.22 at 3° from [101], with a root mean square of 5.70.", "The resistivity times λ is 8.14 × 10⁻¹⁶ Ω m² at 3° from c, 10.3 at 3° from the normal to the bc plane and 11.3 along b, with a harmonic mean of 9.74.", "The mean plasma frequency is 5.35 eV for the majority spin and 1.97 eV for the minority spin, which add in squares. In these sums the two spins have 0.15 and 0.56 states per eV and atom, with root-mean-square velocities of 8.96 and 1.72 × 10⁵ m/s. With one relaxation time, the current's spin polarisation is 76%, in favour of the majority spin.", "The remaining notes are on the crystal's structure and ground state.", "Another structure of this formula, one from Alexandria in space group C2/m too but with its atoms arranged differently, lies 8 meV per atom below the crystal."]}, "run_times": {"this_property": ["r²SCAN single point with band energies, 9 runs (6 atoms, 1,452 k-points, spin-polarised): from 22 s (bands at 529 k-points) to 30 s (bands at 528 k-points) on 16 vCPUs (AMD EPYC), summing to 3.8 min.", "BoltzTraP2, band interpolation and Boltzmann transport, 3 runs (6 atoms): from 35 s (12 bands, 286 irreducible k-points) to 66 s (13 bands, 2,114 irreducible k-points) on 4 vCPUs (AMD EPYC), summing to 2.4 min.", "Together these used 71 vCPU-minutes."]}}